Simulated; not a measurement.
{"formula": "La2MgPdO6", "space_group": "P2_1/c", "property": "Bader charges", "method": {"name": "r²SCAN, with Bader's analysis of the density", "program": "our DFT code", "known_error": "In our tests on over 100 crystals, our DFT code's and VASP's mean charges of an element differed by 0.01 e in the median, and by about 0.3 e at most, in perchlorates, where our DFT code's match a calculation with all the electrons."}, "notes": ["A Bader charge is not an oxidation state: in a salt it's usually smaller, and in an alloy it also counts how the atoms share the space.", "Our own script averages the atoms' charges, and gives any maximum of the density on a bond between two like atoms of a non-metal or metalloid to those atoms.", "The remaining notes are on the crystal's structure and ground state.", "In our tests on compounds of Rh, Ir, Pd, Pt or Au with oxygen or a halogen, the gap in r²SCAN was typically 30 to 50% narrower than HSE06's, which may itself be too wide."], "structure": {"cell": {"a": 5.579, "b": 5.611, "c": 9.656, "beta": 125.22}, "sites": [["La", "4e", 0.2581, 0.0384, 0.7499], ["Mg", "2a", 0, 0, 0], ["Pd", "2d", 0.5, 0, 0.5], ["O", "4e", 0.1731, 0.017, 0.253], ["O", "4e", 0.2588, 0.71, 0.0429], ["O", "4e", 0.3346, 0.2156, 0.0433]], "relaxed_in": "r²SCAN", "starting_structure": "a calculated one from the Alexandria database"}, "values": {"mean_charges_e": {"La": 2.16, "Mg": 1.76, "Pd": 1.47, "O": -1.26}, "mean_basin_volumes_Å3": {"La": 17.6, "Mg": 4.4, "Pd": 10.4, "O": 12.3}}, "ground_state": {"method": "r²SCAN", "program": "our DFT code", "energy_above_hull_meV_per_atom": 0, "magnetic_order": "none"}, "run_times": {"this_property": ["Our DFT code, r²SCAN single point with Bader charges (20 atoms, 150 k-points): 12 s on 16 vCPUs (AMD EPYC)."]}}